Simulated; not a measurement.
{"series": "Ions by the loss of NEtMe from As(NEtMe)X2, in the gas", "what_changes": "the ligand X", "about": "These values are gathered from the members' own records, and the series may have further members that aren't given here. A pair of members is compared in the methods that have both. The methods disagree on it if two put it in opposite orders, each by more than any stated margin, and it's otherwise too close to tell if one is within that margin. Signs are counted likewise. A percentage is null where the mean size is within the margin. Agreement between methods doesn't show that they're right.", "quantities": [{"quantity": "the threshold at 0 K of dissociative attachment, with the electron on what is lost, in eV", "methods_and_checks": ["A threshold is the least energy that an electron has to bring for the parts at rest, with no barrier or resonance calculated, and a negative one means that the step gives out energy. Single points in PySCF, in a triple-zeta basis with diffuse functions (quadruple zeta for CCSD(T)), on ωB97X-D3(BJ) structures, with a shared spin–orbit shift and, unless the value is vertical, zero-point energy. A member may never have been made. Each ion has the lowest form that any start reached. Other isomers weren't searched for, and may lie lower. Thresholds of attachment aren't checked against measurements."], "members": [{"member": "e⁻ + AsH2(NEtMe) → AsH2 + NEtMe⁻ (X = H)", "ωB97M-V": 1.64, "PBE0-D3(BJ)": 1.64, "r²SCAN-D4": 1.48, "B2GP-PLYP-D3(BJ)": 1.67, "CCSD(T)": 1.64}, {"member": "e⁻ + AsMe2(NEtMe) → AsMe2 + NEtMe⁻ (X = Me)", "ωB97M-V": 1.81, "PBE0-D3(BJ)": 1.78, "r²SCAN-D4": 1.62, "B2GP-PLYP-D3(BJ)": 1.83, "CCSD(T)": 1.85}, {"member": "e⁻ + AsCl2(NEtMe) → AsCl2 + NEtMe⁻ (X = Cl)", "ωB97M-V": 1.96, "PBE0-D3(BJ)": 1.95, "r²SCAN-D4": 1.81, "B2GP-PLYP-D3(BJ)": 2.02, "CCSD(T)": 2.01}], "agreement": {"margin": 0.05, "all methods": {"on_each_member's_sign": {"agree": 3, "disagree": 0}, "on_each_pair's_order": {"agree": 3, "disagree": 0}}, "PBE0-D3(BJ) against ωB97M-V": {"on_each_member's_sign": {"agree": 3, "disagree": 0}, "on_each_pair's_order": {"agree": 3, "disagree": 0}, "mean_difference": -0.0133, "mean_absolute_difference_as_percent_of_the_mean_size": 0.7, "mean_absolute_difference_in_changes_between_members_as_percent_of_their_mean_size": 9.4}, "r²SCAN-D4 against ωB97M-V": {"on_each_member's_sign": {"agree": 3, "disagree": 0}, "on_each_pair's_order": {"agree": 3, "disagree": 0}, "mean_difference": -0.167, "mean_absolute_difference_as_percent_of_the_mean_size": 9.2, "mean_absolute_difference_in_changes_between_members_as_percent_of_their_mean_size": 12.5}, "B2GP-PLYP-D3(BJ) against ωB97M-V": {"on_each_member's_sign": {"agree": 3, "disagree": 0}, "on_each_pair's_order": {"agree": 3, "disagree": 0}, "mean_difference": 0.0367, "mean_absolute_difference_as_percent_of_the_mean_size": 2.0, "mean_absolute_difference_in_changes_between_members_as_percent_of_their_mean_size": 12.5}, "CCSD(T) against ωB97M-V": {"on_each_member's_sign": {"agree": 3, "disagree": 0}, "on_each_pair's_order": {"agree": 3, "disagree": 0}, "mean_difference": 0.03, "mean_absolute_difference_as_percent_of_the_mean_size": 1.7, "mean_absolute_difference_in_changes_between_members_as_percent_of_their_mean_size": 15.6}}}, {"quantity": "the threshold at 0 K of dissociative ionisation, in eV", "methods_and_checks": ["A threshold is the least energy that an electron has to bring for the parts at rest, with no barrier or resonance calculated, and a negative one means that the step gives out energy. Single points in PySCF, in a triple-zeta basis with diffuse functions (quadruple zeta for CCSD(T)), on ωB97X-D3(BJ) structures, with a shared spin–orbit shift and, unless the value is vertical, zero-point energy. A member may never have been made. Each ion has the lowest form that any start reached. Other isomers weren't searched for, and may lie lower. The check that follows covers only the members that are marked as within it. On 16 measured thresholds of dissociative ionisation (of halomethanes, three hydrides and three carbonyls), ωB97M-V is off by a mean of 0.25 eV (2.1%), which passes the limit of 3% that was set beforehand, as do its trends."], "members": [{"member": "e⁻ + AsH2(NEtMe) → AsH2⁺ + NEtMe + 2 e⁻ (X = H)", "ωB97M-V": 11.51, "PBE0-D3(BJ)": 11.63, "r²SCAN-D4": 11.65, "B2GP-PLYP-D3(BJ)": 11.59, "CCSD(T)": 11.61}, {"member": "e⁻ + AsMe2(NEtMe) → AsMe2⁺ + NEtMe + 2 e⁻ (X = Me)", "ωB97M-V": 10.14, "PBE0-D3(BJ)": 10.13, "r²SCAN-D4": 10.08, "B2GP-PLYP-D3(BJ)": 10.23, "CCSD(T)": 10.34}, {"member": "e⁻ + AsCl2(NEtMe) → AsCl2⁺ + NEtMe + 2 e⁻ (X = Cl)", "ωB97M-V": 11.13, "PBE0-D3(BJ)": 11.11, "r²SCAN-D4": 10.98, "B2GP-PLYP-D3(BJ)": 11.2, "CCSD(T)": 11.25}], "agreement": {"margin": 0.05, "all methods": {"on_each_member's_sign": {"agree": 3, "disagree": 0}, "on_each_pair's_order": {"agree": 3, "disagree": 0}}, "PBE0-D3(BJ) against ωB97M-V": {"on_each_member's_sign": {"agree": 3, "disagree": 0}, "on_each_pair's_order": {"agree": 3, "disagree": 0}, "mean_difference": 0.03, "mean_absolute_difference_as_percent_of_the_mean_size": 0.5, "mean_absolute_difference_in_changes_between_members_as_percent_of_their_mean_size": 10.2}, "r²SCAN-D4 against ωB97M-V": {"on_each_member's_sign": {"agree": 3, "disagree": 0}, "on_each_pair's_order": {"agree": 3, "disagree": 0}, "mean_difference": -0.0233, "mean_absolute_difference_as_percent_of_the_mean_size": 1.1, "mean_absolute_difference_in_changes_between_members_as_percent_of_their_mean_size": 21.2}, "B2GP-PLYP-D3(BJ) against ωB97M-V": {"on_each_member's_sign": {"agree": 3, "disagree": 0}, "on_each_pair's_order": {"agree": 3, "disagree": 0}, "mean_difference": 0.08, "mean_absolute_difference_as_percent_of_the_mean_size": 0.7, "mean_absolute_difference_in_changes_between_members_as_percent_of_their_mean_size": 1.5}, "CCSD(T) against ωB97M-V": {"on_each_member's_sign": {"agree": 3, "disagree": 0}, "on_each_pair's_order": {"agree": 3, "disagree": 0}, "mean_difference": 0.14, "mean_absolute_difference_as_percent_of_the_mean_size": 1.3, "mean_absolute_difference_in_changes_between_members_as_percent_of_their_mean_size": 7.3}}}, {"quantity": "the threshold at 0 K of dissociative attachment, with the electron on what remains, in eV", "methods_and_checks": ["A threshold is the least energy that an electron has to bring for the parts at rest, with no barrier or resonance calculated, and a negative one means that the step gives out energy. Single points in PySCF, in a triple-zeta basis with diffuse functions (quadruple zeta for CCSD(T)), on ωB97X-D3(BJ) structures, with a shared spin–orbit shift and, unless the value is vertical, zero-point energy. A member may never have been made. Each ion has the lowest form that any start reached. Other isomers weren't searched for, and may lie lower. Thresholds of attachment aren't checked against measurements."], "members": [{"member": "e⁻ + AsH2(NEtMe) → AsH2⁻ + NEtMe (X = H)", "ωB97M-V": 1.01, "PBE0-D3(BJ)": 0.97, "r²SCAN-D4": 0.82, "B2GP-PLYP-D3(BJ)": 1.11, "CCSD(T)": 1.04}, {"member": "e⁻ + AsMe2(NEtMe) → AsMe2⁻ + NEtMe (X = Me)", "ωB97M-V": 1.74, "PBE0-D3(BJ)": 1.7, "r²SCAN-D4": 1.55, "B2GP-PLYP-D3(BJ)": 1.8, "CCSD(T)": 1.77}, {"member": "e⁻ + AsCl2(NEtMe) → AsCl2⁻ + NEtMe (X = Cl)", "note": "The methods disagree on the spin of AsCl2⁻: the triplet is lower in r²SCAN-D4, by up to 0.04 eV. The relaxed AsCl2⁻ is taken as the singlet in every method.", "ωB97M-V": 0.76, "PBE0-D3(BJ)": 0.79, "r²SCAN-D4": 0.71, "B2GP-PLYP-D3(BJ)": 0.89, "CCSD(T)": 0.85}], "agreement": {"margin": 0.05, "all methods": {"on_each_member's_sign": {"agree": 3, "disagree": 0}, "on_each_pair's_order": {"agree": 3, "disagree": 0}}, "PBE0-D3(BJ) against ωB97M-V": {"on_each_member's_sign": {"agree": 3, "disagree": 0}, "on_each_pair's_order": {"agree": 3, "disagree": 0}, "mean_difference": -0.0167, "mean_absolute_difference_as_percent_of_the_mean_size": 3.1, "mean_absolute_difference_in_changes_between_members_as_percent_of_their_mean_size": 7.1}, "r²SCAN-D4 against ωB97M-V": {"on_each_member's_sign": {"agree": 3, "disagree": 0}, "on_each_pair's_order": {"agree": 3, "disagree": 0}, "mean_difference": -0.143, "mean_absolute_difference_as_percent_of_the_mean_size": 12.3, "mean_absolute_difference_in_changes_between_members_as_percent_of_their_mean_size": 14.3}, "B2GP-PLYP-D3(BJ) against ωB97M-V": {"on_each_member's_sign": {"agree": 3, "disagree": 0}, "on_each_pair's_order": {"agree": 3, "disagree": 0}, "mean_difference": 0.0967, "mean_absolute_difference_as_percent_of_the_mean_size": 8.3, "mean_absolute_difference_in_changes_between_members_as_percent_of_their_mean_size": 7.1}, "CCSD(T) against ωB97M-V": {"on_each_member's_sign": {"agree": 3, "disagree": 0}, "on_each_pair's_order": {"agree": 3, "disagree": 0}, "mean_difference": 0.05, "mean_absolute_difference_as_percent_of_the_mean_size": 4.3, "mean_absolute_difference_in_changes_between_members_as_percent_of_their_mean_size": 6.1}}}]}